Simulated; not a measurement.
{"formula": "ScHf2Fe", "space_group": "Cmcm", "property": "magnetic moments under pressure", "method": {"name": "r²SCAN, from cells of slightly less and more volume with the shape and atoms relaxed, at 0 K", "program": "dft", "known_error": "In our tests of r²SCAN on three strongly magnetic metals, the net moment's fall with pressure was within 12% of the measured one in two of them, but three times too small in YFe₂, and in 29 crystals whose d ln m/d ln V was 1 or more, another meta-GGA found no magnetic order in half, and typically differed by a factor of two in the rest."}, "notes": ["The values leave out spin–orbit coupling.", "The remaining notes are on the crystal's structure and ground state.", "r²SCAN puts the magnetic metals Cr, Fe and Co too low in energy beside many of their compounds, so one that has been made can seem unstable, most of all where that element is among its competing phases.", "r²SCAN can give a metal moments that are too large, or that the real one lacks, and can choose the wrong order."], "structure": {"cell": {"a": 3.387, "b": 11.139, "c": 8.391}, "sites": [["Sc", "4c", 0, 0.0615, 0.25], ["Hf", "8f", 0, 0.3595, 0.0595], ["Fe", "4c", 0, 0.7546, 0.25]], "relaxed_in": "r²SCAN", "starting_structure": "a calculated one from the Alexandria database"}, "values": {"log_moment_slope_with_log_volume": 2.0, "hydrostatic_bulk_modulus_GPa": 93.6}, "ground_state": {"method": "r²SCAN", "program": "dft", "energy_above_hull_meV_per_atom": 111, "magnetic_order": "antiferromagnetic"}, "notes_on_the_results": {"notes": ["With 2% less and more volume (steps of 0.02 in ln V), and the shape and atoms relaxed, in the same magnetic order, the pressure changes by +1.94 and −1.80 GPa, which is a bulk modulus of 93.6 GPa. Each 1% of volume changes a by 0.36%, b by 0.33% and c by 0.32%.", "The integral of the spin density's size, which is 0.74 μB per atom, changes by −4.14% when squeezed and by +3.86% when stretched, so d ln m/d ln V is 2.00."]}, "run_times": {"this_property": ["r²SCAN relaxation in a fixed cell, 8 runs (16 atoms, 320 k-points, spin-polarised): from 77 s (2 steps) to 3.0 min (3 steps) on 16 vCPUs (Intel Xeon), summing to 17 min."]}}